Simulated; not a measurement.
{"formula": "Gd4TiO4Se4", "space_group": "C2/m", "property": "electronic permittivity and Born charges", "method": {"name": "HSE06 perturbation theory, with the ions held, on the structure from r²SCAN, in its magnetic order and averaged over that order's domains", "program": "dft", "known_error": "In our tests of HSE06 on 15 magnetic insulators, beside four in which it gave no value or didn't finish, the electronic permittivity was typically 6% from the measured one, and no crystal's mean error was much over 10%, except in two compounds of Eu, whose values were 20 and 51% too high."}, "notes": ["The indices and the reflectance, at normal incidence, hold well below the gap and above the vibrations, and the polarisability is by Clausius and Mossotti's relation. A single permittivity is a mean over directions, and the single index and the reflectance follow from the mean electronic permittivity. The principal indices are listed lowest first, and the birefringence is their spread.", "Tensors have x along a and y in the plane of a and b, and a Born tensor is that of the atom at its site's listed position, with a row for each direction of the field. An element's sites are numbered in the structure's order.", "The remaining notes are on the crystal's structure and ground state.", "r²SCAN can choose the wrong magnetic order, or give one to a crystal that really has none."], "caution": "Some of these results are doubtful; see the notes after them.", "structure": {"cell": {"a": 15.881, "b": 3.761, "c": 9.699, "beta": 117.85}, "sites": [["Gd", "4i", 0.2233, 0, 0.3258], ["Gd", "4i", 0.475, 0, 0.6689], ["Ti", "2a", 0, 0, 0], ["O", "4i", 0.0517, 0, 0.2204], ["O", "4i", 0.3172, 0, 0.5901], ["Se", "4i", 0.116, 0, 0.6322], ["Se", "4i", 0.3793, 0, 0.984]], "relaxed_in": "r²SCAN", "starting_structure": "a measured one from the Crystallography Open Database"}, "values": {"electronic_permittivity": 6.62, "refractive_index": 2.57, "principal_refractive_indices": [2.319, 2.477, 2.89], "birefringence": 0.57, "reflectance_below_the_gap": 0.194, "electronic_polarisability_Å3_per_formula_unit": 39.9, "electronic_permittivity_tensor": [[5.85, 0, 0.37], [0, 8.35, 0], [0.37, 0, 5.67]], "born_charges_e": [{"site": "Gd1", "mean": 4.22, "tensor": [[4.15, 0, 0.91], [0, 4.45, 0], [0.86, 0, 4.07]]}, {"site": "Gd2", "mean": 4.0, "tensor": [[3.81, 0, -0.49], [0, 4.1, 0], [-0.64, 0, 4.09]]}, {"site": "Ti", "mean": 5.43, "tensor": [[2.88, 0, -0.64], [0, 8.42, 0], [0.05, 0, 4.98]]}, {"site": "O1", "mean": -3.07, "tensor": [[-2.03, 0, 0.54], [0, -2.82, 0], [0.45, 0, -4.34]]}, {"site": "O2", "mean": -2.95, "tensor": [[-3.17, 0, -0.08], [0, -2.87, 0], [-0.14, 0, -2.79]]}, {"site": "Se1", "mean": -2.43, "tensor": [[-2.69, 0, -0.21], [0, -2.85, 0], [-0.09, 0, -1.77]]}, {"site": "Se2", "mean": -2.49, "tensor": [[-1.51, 0, -0.34], [0, -4.21, 0], [-0.46, 0, -1.75]]}]}, "ground_state": {"method": "r²SCAN", "program": "dft", "energy_above_hull_meV_per_atom": 0, "magnetic_order": "antiferromagnetic", "kind_of_order_is_decided_in_this_method": false}, "notes_on_the_results": {"notes": ["Those differ slightly, which adds to the error of any difference between the runs, and can by itself fail a check.", "The field's first k-mesh was too coarse, so HSE06's response is from a finer one.", "Where the gap without exact exchange is narrow or closed, as it is here, HSE06's electronic permittivity can be far off.", "The structure's stability wasn't tested in HSE06. In r²SCAN a vibration at Γ is imaginary, at 112i cm⁻¹.", "The remaining notes are on the crystal's structure and ground state.", "The magnetic order is undecided, since the lowest states are too close to rank with confidence.", "At its size, the gap in r²SCAN is typically 20 to 40% too narrow, by our tests, and can be under half the real one."]}, "run_times": {"this_property": ["HSE06 single point (26 atoms, 18 k-points, spin-polarised): 1.9 min on 16 vCPUs (AMD EPYC).", "HSE06 DFPT permittivity and Born charges with their ground state (26 atoms, 18 k-points, spin-polarised): 78 min on 32 vCPUs (AMD EPYC).", "PBEsol single point, 2 runs (26 atoms, spin-polarised): 21 s (3×3×3 k-mesh) and 55 s (90 k-points) on 16 vCPUs (AMD EPYC).", "PBEsol single point with band energies, 3 runs (26 atoms, 90 k-points, spin-polarised): from 56 s (bands at 15 k-points) to 2.5 min (bands at 180 k-points) on 16 vCPUs (AMD EPYC), summing to 4.8 min.", "HSE06 DFPT permittivity and Born charges with their ground state (26 atoms, 80 k-points, further k-points of its own for the field's response, spin-polarised): 8.7 h on 32 vCPUs (Intel Xeon).", "Together these used 322 vCPU-hours."]}}